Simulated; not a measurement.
{"material": "amorphous La₀.₈Al₀.₂O₁.₂₉N₀.₁₄ on Si₃Ge", "family": "amorphous insulators on silicon, germanium and other cubic channels", "design": {"channel": "Si3Ge", "host": "La", "guest": "Al", "share": 0.2, "nitrogen": 0.1}, "what": "one periodic stack of amorphous La₀.₈Al₀.₂O₁.₂₉N₀.₁₄ and Si₃Ge(001), with two interfaces", "formula": "Al9La36Ge24N7O73Si64", "method": "A stack is periodic, with two abrupt interfaces on Si₃Ge(001), and has no native oxide, interlayer, hydrogen or fixed charge. The insulator has just enough extra anions to take the electrons of the faces' cut bonds. The channel is an unstrained, ordered cell of eight atoms, and not a random alloy. The insulator was melted and quenched between the faces by the learned potential PET-MAD, with every mass set to 25 u, under restraints that keep the channel whole, its back bonds free of anions, the anions apart and the film unpolarised. Then r²SCAN relaxed it for up to about eight steps at one k-point, with the channel's inner planes held, and lined up the two sides by the potentials at their atoms. The insulator's edges are medians over 6 cells of the glass alone, which PET-MAD quenched and r²SCAN relaxed. They are from PBE0 with 1/ε∞ of exact exchange, in one snapshot of PET-MAD's zero-point and 300 K vibrations. The channel's edges are HSE06's at r²SCAN's lattice, with the valence edge raised as spin–orbit coupling raises r²SCAN's. The code is our DFT code, but for the channel's lattice and spin–orbit shift and the glass's ε∞, which are VASP's.", "check_against_measurements": {"summary": "This method failed its check, against internal photoemission from one group on 12 channels and photoemission from seven groups on silicon. Between channels, a change in the insulator's conduction edge over the channel's valence edge was 0.68 eV off (root mean square), where 0.5 was allowed and predicting no change gives 0.70. A change of insulator was 0.69 eV off for electrons, against 0.64, and 0.87 for holes, against 0.92. Without silica, both were about twice as far off as predicting no change. Against internal photoemission, the conduction edges of insulators other than silica lay 0.5 eV too low on silicon, on average, and 0.5 eV too high on germanium. Barriers for holes were 0.7 eV too high on average, and Al₂O₃'s and HfO₂'s on silicon 0.9 to 2.3 eV too high. Nine of the alloy channels weren't compared, SiGe among them. The channel's gap, which the barrier for electrons subtracts, is unchecked, as are the density, the permittivity and the bonds.", "properties": {}}, "caveats": ["The potential feels no long-range field, and it sets where the ions near the interface end up, and so the interface's dipole. Melting eight pairs again in r²SCAN moved their mean barriers by up to 0.7 eV, and the standard errors leave that out.", "A stack has a gap if r²SCAN gives it over 0.3 eV at its one k-point. The others are averaged in, and the mean is unsound if they are the majority.", "By our own rule, a cell is partly crystallised if its cations' strongest Bragg peak is over half a perfect crystal's. Glassy ones have 0.15 to 0.4 of it, and some lie between.", "The hybrid's gaps of these glasses can miss those of real films by about 2 eV either way. Silica's is 9.9 eV against a measured 8.9 (Afanas'ev and Stesmans, 2000)."], "against_photoemission": "This very pair wasn't compared. In the check's AlLaO₃ on Si, the insulator's conduction edge over the channel's valence edge is within 0.1 eV of one group's measured value, and the barrier for holes is 0.36 eV above what follows from that group's gap of the insulator. Nitrogen moves the valence edge, and this design may miss by another amount.", "this_stack": {"electron_barrier_ev": 1.848, "hole_barrier_ev": 1.408, "r2scan_gap_at_one_k_point_ev": 0.341}, "mean_of_all_stacks": {"electron_barrier_ev": 1.719, "hole_barrier_ev": 1.539, "percent_with_a_gap": 80.0}, "partly_crystallised": false, "strongest_bragg_peak_of_the_cations": 0.226, "mean_atom_of_the_channel_faces": {"bonds_to_insulator_anions": 1.875, "bonds_to_insulator_cations": 0.0, "bonds_along_the_face": 0.125, "share_with_under_four_bonds": 0.0}, "largest_force_left_ev_angstrom": 0.221, "quench_ps": 13.8, "structure_from_learned_potential": {"lattice_angstrom": [[10.99, 0.0, 0.0], [0.0, 10.99, 0.0], [0.0, 0.0, 32.519]], "sites_fractional": [["Si", 0.0308, 0.0024, 0.4324], ["Si", 0.2283, 0.2245, 0.4254], ["Si", 0.9819, 0.4842, 0.4219], ["Si", 0.286, 0.7802, 0.4281], ["Si", 0.4902, 0.0007, 0.4149], ["Si", 0.7766, 0.2778, 0.4325], ["Si", 0.543, 0.5375, 0.4168], ["Si", 0.698, 0.6998, 0.4249], ["Ge", 0.1213, 0.3678, 0.382], ["Si", 0.3688, 0.1328, 0.3771], ["Ge", 0.1297, 0.8699, 0.3836], ["Si", 0.3805, 0.6318, 0.3823], ["Ge", 0.6338, 0.3699, 0.3819], ["Si", 0.8824, 0.1227, 0.3898], ["Ge", 0.6311, 0.8689, 0.3815], ["Si", 0.8689, 0.6275, 0.3833], ["Si", 0.9957, 0.2435, 0.3399], ["Ge", 0.2475, 0.9981, 0.3372], ["Si", 0.9982, 0.7495, 0.3406], ["Ge", 0.2512, 0.501, 0.3405], ["Si", 0.5012, 0.2533, 0.338], ["Ge", 0.7585, 0.004, 0.3412], ["Si", 0.4998, 0.7516, 0.3375], ["Ge", 0.7534, 0.5015, 0.3375], ["Si", 0.1236, 0.1264, 0.2957], ["Si", 0.3764, 0.3736, 0.2957], ["Si", 0.1236, 0.6264, 0.2957], ["Si", 0.3764, 0.8736, 0.2957], ["Si", 0.6236, 0.1264, 0.2957], ["Si", 0.8764, 0.3736, 0.2957], ["Si", 0.6236, 0.6264, 0.2957], ["Si", 0.8764, 0.8736, 0.2957], ["Si", 0.9986, 0.0014, 0.2544], ["Si", 0.2514, 0.2486, 0.2544], ["Si", 0.9986, 0.5014, 0.2544], ["Si", 0.2514, 0.7486, 0.2544], ["Si", 0.4986, 0.0014, 0.2544], ["Si", 0.7514, 0.2486, 0.2544], ["Si", 0.4986, 0.5014, 0.2544], ["Si", 0.7514, 0.7486, 0.2544], ["Ge", 0.1236, 0.3736, 0.2122], ["Si", 0.3764, 0.1264, 0.2122], ["Ge", 0.1236, 0.8736, 0.2122], ["Si", 0.3764, 0.6264, 0.2122], ["Ge", 0.6236, 0.3736, 0.2122], ["Si", 0.8764, 0.1264, 0.2122], ["Ge", 0.6236, 0.8736, 0.2122], ["Si", 0.8764, 0.6264, 0.2122], ["Si", 0.9986, 0.2486, 0.169], ["Ge", 0.2514, 0.0014, 0.169], ["Si", 0.9986, 0.7486, 0.169], ["Ge", 0.2514, 0.5014, 0.169], ["Si", 0.4986, 0.2486, 0.169], ["Ge", 0.7514, 0.0014, 0.169], ["Si", 0.4986, 0.7486, 0.169], ["Ge", 0.7514, 0.5014, 0.169], ["Si", 0.1236, 0.1264, 0.1267], ["Si", 0.3764, 0.3736, 0.1267], ["Si", 0.1236, 0.6264, 0.1267], ["Si", 0.3764, 0.8736, 0.1267], ["Si", 0.6236, 0.1264, 0.1267], ["Si", 0.8764, 0.3736, 0.1267], ["Si", 0.6236, 0.6264, 0.1267], ["Si", 0.8764, 0.8736, 0.1267], ["Si", 0.006, 0.9977, 0.0851], ["Si", 0.2526, 0.2493, 0.0858], ["Si", 0.9989, 0.5012, 0.0847], ["Si", 0.2501, 0.7541, 0.0837], ["Si", 0.4994, 0.0015, 0.0839], ["Si", 0.7552, 0.2449, 0.0858], ["Si", 0.4951, 0.5072, 0.0864], ["Si", 0.7561, 0.7466, 0.0843], ["Ge", 0.1228, 0.3713, 0.0438], ["Si", 0.3797, 0.1339, 0.042], ["Ge", 0.1394, 0.8875, 0.0383], ["Si", 0.3787, 0.6352, 0.042], ["Ge", 0.6288, 0.3807, 0.0484], ["Si", 0.8855, 0.1247, 0.0442], ["Ge", 0.6269, 0.8706, 0.0422], ["Si", 0.8887, 0.6306, 0.0401], ["Si", 0.0078, 0.2438, 0.9998], ["Ge", 0.2354, 0.0562, 0.9902], ["Si", 0.0072, 0.766, 0.9978], ["Ge", 0.2708, 0.4832, 0.0022], ["Si", 0.4948, 0.2798, 0.0052], ["Ge", 0.7916, 0.9697, 0.0015], ["Si", 0.5166, 0.7371, 0.9978], ["Ge", 0.7301, 0.5195, 0.0011], ["O", 0.4953, 0.3863, 0.7844], ["N", 0.8909, 0.8514, 0.9789], ["O", 0.6622, 0.6332, 0.5623], ["N", 0.2601, 0.7689, 0.4786], ["La", 0.028, 0.3163, 0.6171], ["O", 0.5942, 0.4277, 0.6568], ["La", 0.5981, 0.7705, 0.6124], ["La", 0.2891, 0.1121, 0.6031], ["O", 0.9235, 0.9616, 0.7045], ["O", 0.3588, 0.9007, 0.715], ["O", 0.1792, 0.4753, 0.7646], ["O", 0.7135, 0.2544, 0.4765], ["O", 0.4442, 0.0661, 0.7761], ["O", 0.7008, 0.2259, 0.6967], ["La", 0.4854, 0.8312, 0.7694], ["O", 0.0918, 0.9196, 0.8772], ["La", 0.7878, 0.0937, 0.7451], ["La", 0.495, 0.6211, 0.5198], ["O", 0.2034, 0.9579, 0.538], ["O", 0.9297, 0.3199, 0.9668], ["O", 0.7045, 0.7238, 0.474], ["O", 0.5007, 0.8279, 0.5507], ["O", 0.3007, 0.6858, 0.8895], ["La", 0.5199, 0.4541, 0.9219], ["La", 0.8756, 0.6242, 0.9171], ["O", 0.7488, 0.2499, 0.6071], ["O", 0.8647, 0.8167, 0.881], ["La", 0.0006, 0.5011, 0.8179], ["Al", 0.1299, 0.8459, 0.5031], ["La", 0.0289, 0.153, 0.8189], ["O", 0.4468, 0.1254, 0.5438], ["O", 0.7013, 0.0792, 0.8124], ["O", 0.8374, 0.9969, 0.5576], ["La", 0.4013, 0.4421, 0.609], ["O", 0.0682, 0.7418, 0.5389], ["O", 0.9757, 0.9171, 0.8009], ["La", 0.0088, 0.1016, 0.5348], ["O", 0.5675, 0.6172, 0.8815], ["O", 0.8807, 0.3841, 0.4389], ["Al", 0.9881, 0.8338, 0.8486], ["La", 0.3158, 0.4552, 0.8165], ["O", 0.5516, 0.0557, 0.8868], ["N", 0.06, 0.0915, 0.6075], ["O", 0.7406, 0.4696, 0.9484], ["O", 0.0806, 0.7109, 0.9568], ["O", 0.8319, 0.5478, 0.7667], ["O", 0.433, 0.6293, 0.8112], ["O", 0.5153, 0.192, 0.6311], ["Al", 0.1779, 0.6248, 0.9197], ["O", 0.0633, 0.7125, 0.8231], ["O", 0.9193, 0.2549, 0.7716], ["O", 0.0589, 0.5627, 0.8911], ["O", 0.522, 0.0669, 0.4581], ["La", 0.5036, 0.0429, 0.6866], ["O", 0.392, 0.375, 0.9868], ["Al", 0.6447, 0.2771, 0.6481], ["O", 0.3761, 0.3569, 0.8794], ["La", 0.6834, 0.9096, 0.8517], ["La", 0.5254, 0.0272, 0.9537], ["N", 0.3074, 0.0532, 0.9395], ["O", 0.307, 0.5731, 0.5571], ["La", 0.8498, 0.4237, 0.7066], ["La", 0.5274, 0.1985, 0.832], ["O", 0.3927, 0.8918, 0.4288], ["O", 0.2794, 0.1168, 0.8407], ["O", 0.2161, 0.778, 0.6638], ["La", 0.0919, 0.5138, 0.5251], ["O", 0.1722, 0.1083, 0.7603], ["La", 0.4945, 0.2796, 0.4902], ["O", 0.2798, 0.1235, 0.6759], ["O", 0.5328, 0.4109, 0.5479], ["O", 0.4614, 0.6914, 0.7131], ["N", 0.0045, 0.933, 0.4778], ["O", 0.9868, 0.3223, 0.5471], ["O", 0.8965, 0.5666, 0.5341], ["O", 0.6744, 0.972, 0.6289], ["O", 0.9145, 0.6387, 0.6866], ["O", 0.2405, 0.3107, 0.6005], ["O", 0.6559, 0.9249, 0.7281], ["La", 0.2275, 0.7386, 0.5915], ["O", 0.4727, 0.8165, 0.9594], ["La", 0.6637, 0.5448, 0.8178], ["La", 0.2013, 0.291, 0.7181], ["O", 0.477, 0.8436, 0.8494], ["La", 0.7789, 0.2604, 0.9195], ["Al", 0.3786, 0.7806, 0.6739], ["O", 0.2406, 0.5032, 0.9485], ["La", 0.9825, 0.9986, 0.9303], ["N", 0.1055, 0.1519, 0.9737], ["Al", 0.1139, 0.8218, 0.7869], ["La", 0.3026, 0.9328, 0.8795], ["La", 0.2082, 0.274, 0.907], ["Al", 0.4405, 0.6929, 0.8612], ["O", 0.0833, 0.5999, 0.6201], ["O", 0.5067, 0.4909, 0.4631], ["O", 0.5707, 0.2439, 0.9635], ["O", 0.1243, 0.3357, 0.845], ["La", 0.4952, 0.4903, 0.7155], ["O", 0.7607, 0.047, 0.9519], ["O", 0.6051, 0.6231, 0.9843], ["La", 0.8482, 0.7631, 0.5297], ["O", 0.0573, 0.545, 0.4582], ["O", 0.1298, 0.1191, 0.4413], ["O", 0.4324, 0.8999, 0.6391], ["La", 0.7618, 0.4365, 0.5616], ["Al", 0.2924, 0.0513, 0.7903], ["La", 0.397, 0.9479, 0.5058], ["O", 0.8576, 0.4792, 0.6246], ["O", 0.6371, 0.345, 0.8737], ["La", 0.8459, 0.7746, 0.74], ["O", 0.2516, 0.8944, 0.798], ["N", 0.0409, 0.3844, 0.6885], ["La", 0.156, 0.9613, 0.6996], ["O", 0.8314, 0.5286, 0.8585], ["O", 0.3231, 0.4433, 0.6859], ["O", 0.6885, 0.7572, 0.7978], ["O", 0.8593, 0.7583, 0.6098], ["O", 0.2956, 0.2766, 0.4653], ["Al", 0.9249, 0.6238, 0.6308], ["La", 0.8882, 0.9657, 0.6296], ["La", 0.137, 0.594, 0.6965], ["O", 0.9369, 0.1544, 0.8859], ["O", 0.4152, 0.6608, 0.6324], ["O", 0.0828, 0.7718, 0.7383], ["La", 0.6408, 0.0949, 0.5744]]}, "structure_after_r2scan": {"lattice_angstrom": [[10.99, 0.0, 0.0], [0.0, 10.99, 0.0], [0.0, 0.0, 32.519]], "sites_fractional": [["Si", 0.0246, 0.0078, 0.4318], ["Si", 0.2274, 0.2244, 0.4232], ["Si", 0.9789, 0.4807, 0.4235], ["Si", 0.2749, 0.7825, 0.4283], ["Si", 0.4835, 0.9971, 0.4167], ["Si", 0.7667, 0.279, 0.4302], ["Si", 0.5376, 0.5386, 0.4172], ["Si", 0.6916, 0.7, 0.4239], ["Ge", 0.1196, 0.3703, 0.3816], ["Si", 0.3691, 0.131, 0.3768], ["Ge", 0.1218, 0.8711, 0.3817], ["Si", 0.3741, 0.632, 0.3817], ["Ge", 0.6265, 0.3731, 0.3799], ["Si", 0.8768, 0.1239, 0.3874], ["Ge", 0.6269, 0.8705, 0.3817], ["Si", 0.8668, 0.6271, 0.3846], ["Si", 0.9953, 0.2442, 0.3398], ["Ge", 0.2466, 0.9976, 0.3373], ["Si", 0.9941, 0.746, 0.3401], ["Ge", 0.2497, 0.5006, 0.3398], ["Si", 0.4994, 0.2508, 0.3375], ["Ge", 0.755, 0.0021, 0.3405], ["Si", 0.4976, 0.7514, 0.338], ["Ge", 0.7539, 0.5019, 0.3378], ["Si", 0.1236, 0.1264, 0.2957], ["Si", 0.3764, 0.3736, 0.2957], ["Si", 0.1236, 0.6264, 0.2957], ["Si", 0.3764, 0.8736, 0.2957], ["Si", 0.6236, 0.1264, 0.2957], ["Si", 0.8764, 0.3736, 0.2957], ["Si", 0.6236, 0.6264, 0.2957], ["Si", 0.8764, 0.8736, 0.2957], ["Si", 0.9986, 0.0014, 0.2544], ["Si", 0.2514, 0.2486, 0.2544], ["Si", 0.9986, 0.5014, 0.2544], ["Si", 0.2514, 0.7486, 0.2544], ["Si", 0.4986, 0.0014, 0.2544], ["Si", 0.7514, 0.2486, 0.2544], ["Si", 0.4986, 0.5014, 0.2544], ["Si", 0.7514, 0.7486, 0.2544], ["Ge", 0.1236, 0.3736, 0.2122], ["Si", 0.3764, 0.1264, 0.2122], ["Ge", 0.1236, 0.8736, 0.2122], ["Si", 0.3764, 0.6264, 0.2122], ["Ge", 0.6236, 0.3736, 0.2122], ["Si", 0.8764, 0.1264, 0.2122], ["Ge", 0.6236, 0.8736, 0.2122], ["Si", 0.8764, 0.6264, 0.2122], ["Si", 0.9986, 0.2486, 0.169], ["Ge", 0.2514, 0.0014, 0.169], ["Si", 0.9986, 0.7486, 0.169], ["Ge", 0.2514, 0.5014, 0.169], ["Si", 0.4986, 0.2486, 0.169], ["Ge", 0.7514, 0.0014, 0.169], ["Si", 0.4986, 0.7486, 0.169], ["Ge", 0.7514, 0.5014, 0.169], ["Si", 0.1236, 0.1264, 0.1267], ["Si", 0.3764, 0.3736, 0.1267], ["Si", 0.1236, 0.6264, 0.1267], ["Si", 0.3764, 0.8736, 0.1267], ["Si", 0.6236, 0.1264, 0.1267], ["Si", 0.8764, 0.3736, 0.1267], ["Si", 0.6236, 0.6264, 0.1267], ["Si", 0.8764, 0.8736, 0.1267], ["Si", 0.0072, 0.9962, 0.0846], ["Si", 0.2489, 0.2507, 0.0846], ["Si", 0.998, 0.4997, 0.0844], ["Si", 0.2494, 0.7541, 0.0843], ["Si", 0.4987, 0.9999, 0.0845], ["Si", 0.7567, 0.2429, 0.086], ["Si", 0.4975, 0.5034, 0.0871], ["Si", 0.7552, 0.7454, 0.0847], ["Ge", 0.1141, 0.3688, 0.0409], ["Si", 0.3746, 0.1268, 0.0423], ["Ge", 0.1381, 0.883, 0.037], ["Si", 0.3769, 0.6309, 0.0445], ["Ge", 0.6255, 0.3718, 0.0485], ["Si", 0.8832, 0.1202, 0.0439], ["Ge", 0.6219, 0.8663, 0.0435], ["Si", 0.8831, 0.6257, 0.0398], ["Si", 0.0018, 0.2342, 0.9967], ["Ge", 0.2357, 0.0527, 0.9883], ["Si", 0.001, 0.7609, 0.9981], ["Ge", 0.2704, 0.4829, 0.0039], ["Si", 0.4887, 0.2713, 0.0059], ["Ge", 0.7834, 0.9624, 0.004], ["Si", 0.5111, 0.7319, 0.0], ["Ge", 0.7203, 0.5135, 0.0022], ["O", 0.4827, 0.4203, 0.7864], ["N", 0.8866, 0.85, 0.98], ["O", 0.6258, 0.6467, 0.5615], ["N", 0.2392, 0.7735, 0.4775], ["La", 0.9984, 0.3096, 0.6215], ["O", 0.559, 0.4464, 0.6475], ["La", 0.554, 0.7737, 0.6135], ["La", 0.2579, 0.1089, 0.6039], ["O", 0.8902, 0.9628, 0.7066], ["O", 0.3217, 0.9086, 0.7175], ["O", 0.1695, 0.4874, 0.7684], ["O", 0.6986, 0.2532, 0.4726], ["O", 0.4092, 0.0927, 0.774], ["O", 0.6527, 0.2609, 0.6986], ["La", 0.4676, 0.8454, 0.7697], ["O", 0.0708, 0.9017, 0.8858], ["La", 0.744, 0.1021, 0.7362], ["La", 0.4547, 0.6185, 0.5198], ["O", 0.1777, 0.9525, 0.5401], ["O", 0.9165, 0.2844, 0.9603], ["O", 0.6925, 0.7294, 0.4724], ["O", 0.4357, 0.8165, 0.5541], ["O", 0.2975, 0.6864, 0.8905], ["La", 0.5003, 0.456, 0.9233], ["La", 0.8697, 0.6091, 0.9186], ["O", 0.715, 0.2541, 0.6098], ["O", 0.8445, 0.794, 0.8802], ["La", 0.9912, 0.4952, 0.8196], ["Al", 0.1065, 0.8438, 0.5031], ["La", 0.9607, 0.1477, 0.8135], ["O", 0.4234, 0.124, 0.5445], ["O", 0.7016, 0.0934, 0.8053], ["O", 0.8055, 0.9888, 0.5588], ["La", 0.3614, 0.4413, 0.6093], ["O", 0.0403, 0.7401, 0.5377], ["O", 0.9614, 0.9084, 0.8064], ["La", 0.9763, 0.0969, 0.5385], ["O", 0.5628, 0.618, 0.8858], ["O", 0.8749, 0.3792, 0.4362], ["Al", 0.9763, 0.82, 0.8529], ["La", 0.3105, 0.5016, 0.8187], ["O", 0.5847, 0.0967, 0.8858], ["N", 0.0286, 0.0819, 0.6107], ["O", 0.7308, 0.4606, 0.9501], ["O", 0.0721, 0.698, 0.958], ["O", 0.8232, 0.56, 0.7708], ["O", 0.4345, 0.6664, 0.8164], ["O", 0.4778, 0.2041, 0.6323], ["Al", 0.1754, 0.6204, 0.9212], ["O", 0.0636, 0.7091, 0.826], ["O", 0.8836, 0.2698, 0.7638], ["O", 0.0634, 0.5481, 0.892], ["O", 0.5108, 0.0617, 0.4602], ["La", 0.4496, 0.0634, 0.6903], ["O", 0.39, 0.3734, 0.9902], ["Al", 0.6059, 0.2928, 0.6478], ["O", 0.357, 0.3669, 0.8749], ["La", 0.6952, 0.9339, 0.8504], ["La", 0.5194, 0.0136, 0.9467], ["N", 0.3042, 0.047, 0.9371], ["O", 0.2748, 0.5724, 0.5572], ["La", 0.8329, 0.4271, 0.7118], ["La", 0.5077, 0.2169, 0.8307], ["O", 0.3842, 0.888, 0.4277], ["O", 0.2713, 0.1179, 0.8451], ["O", 0.1799, 0.7902, 0.6638], ["La", 0.0601, 0.5057, 0.5319], ["O", 0.1353, 0.106, 0.7653], ["La", 0.4845, 0.2783, 0.4914], ["O", 0.2398, 0.136, 0.6788], ["O", 0.5023, 0.4132, 0.548], ["O", 0.4311, 0.7025, 0.7143], ["N", 0.9933, 0.9399, 0.476], ["O", 0.9607, 0.3104, 0.551], ["O", 0.8632, 0.5593, 0.5368], ["O", 0.6459, 0.9667, 0.6299], ["O", 0.9, 0.644, 0.6888], ["O", 0.2043, 0.307, 0.5988], ["O", 0.6016, 0.9508, 0.7265], ["La", 0.2057, 0.7489, 0.5912], ["O", 0.4624, 0.8071, 0.9614], ["La", 0.6535, 0.555, 0.8209], ["La", 0.1748, 0.298, 0.7256], ["O", 0.4837, 0.8669, 0.865], ["La", 0.744, 0.2461, 0.9164], ["Al", 0.3421, 0.794, 0.6761], ["O", 0.2573, 0.5138, 0.9504], ["La", 0.9618, 0.0071, 0.9333], ["N", 0.1073, 0.1483, 0.9722], ["Al", 0.1027, 0.8242, 0.7902], ["La", 0.2762, 0.922, 0.88], ["La", 0.1968, 0.2577, 0.898], ["Al", 0.4474, 0.7125, 0.8689], ["O", 0.0601, 0.5954, 0.62], ["O", 0.499, 0.49, 0.4626], ["O", 0.5555, 0.2348, 0.9629], ["O", 0.0729, 0.3064, 0.8437], ["La", 0.4756, 0.5009, 0.712], ["O", 0.7423, 0.0361, 0.9555], ["O", 0.5993, 0.6189, 0.9852], ["La", 0.8193, 0.7581, 0.532], ["O", 0.0495, 0.531, 0.4623], ["O", 0.1298, 0.1168, 0.4365], ["O", 0.3903, 0.9135, 0.64], ["La", 0.7206, 0.449, 0.5696], ["Al", 0.2642, 0.0615, 0.7935], ["La", 0.3687, 0.953, 0.5069], ["O", 0.8327, 0.4766, 0.6302], ["O", 0.6147, 0.3583, 0.8716], ["La", 0.8413, 0.773, 0.7457], ["O", 0.2388, 0.9007, 0.8024], ["N", 0.0241, 0.3898, 0.6917], ["La", 0.1181, 0.9697, 0.7006], ["O", 0.8238, 0.5159, 0.8604], ["O", 0.3014, 0.4428, 0.6878], ["O", 0.6775, 0.7779, 0.7965], ["O", 0.8322, 0.7465, 0.6104], ["O", 0.2916, 0.2754, 0.4637], ["Al", 0.9041, 0.6198, 0.6337], ["La", 0.8588, 0.9483, 0.6307], ["La", 0.1213, 0.5982, 0.6962], ["O", 0.8762, 0.1121, 0.8799], ["O", 0.375, 0.6684, 0.6358], ["O", 0.0672, 0.7775, 0.7415], ["La", 0.6139, 0.0968, 0.5784]]}, "definitions": "The barrier for holes is the channel's valence edge less the insulator's, and that for electrons is the insulator's conduction edge less the channel's. By our own rule, the glass's valence edge passes over one filled level for every 20 anions, which in oxides usually puts it 0.2 to 0.7 eV under the highest, and with nitrogen can put it further. Its conduction edge passes over up to as many empty levels that are spread over fewer than ten atoms.", "run_times": ["r²SCAN and HSE06 on the channel's crystal in our DFT code (8 atoms): 120 s on 16 vCPUs (Intel Xeon).", "melt, quench and vibrations of the glass with PET-MAD, 6 runs (97 atoms): 1,445 to 1,793 s each on 4 vCPUs (AMD EPYC).", "r²SCAN relaxation of the glass in our DFT code, 6 runs (97 atoms): 278 to 640 s each on 16 vCPUs (AMD EPYC, Intel Xeon).", "levels of the glass in our DFT code, once with HSE06 and twice with dielectric-dependent PBE0, 6 runs (97 atoms): 256 to 972 s each on 16 vCPUs (AMD EPYC, Intel Xeon).", "melt and quench of the insulator on the channel with PET-MAD, 10 runs (213 atoms): 917 to 1,190 s each on 16 vCPUs (AMD EPYC, Intel Xeon).", "r²SCAN relaxation of the stack in our DFT code, 10 runs (213 atoms): 337 to 644 s each on 16 vCPUs (Intel Xeon)."]}